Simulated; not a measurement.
{"material": "amorphous Fe₇₆B₁₆Y₈", "nominal_atomic_percent": {"B": 16.0, "Fe": 76.0, "Y": 8.0}, "how_its_cells_were_made": "The learned potential PET-OMat-S 1.0 cooled 4 melts of about 100 atoms (starting temperature 2600 to 3900 K) at 70 to 110 K/ps, with its pressure corrected to DFT's, to 45% of their starting temperature, and then to 300 K in a few ps. VASP, in r²SCAN at one k-point, with collinear spin from a ferromagnetic start, then relaxed each glass's atoms and volume at 0 K. So fast a quench leaves more disorder than a real glass has, and the composition may really crystallise or unmix.", "cell": "Number 1 of 4. One cell's values scatter about the glass's.", "atoms_in_the_cell": {"B": 16, "Fe": 76, "Y": 8}, "structure": {"method": "A learned potential's quench, relaxed in r²SCAN by VASP.", "cubic_cell_side_angstrom": 10.749, "positions_angstrom": {"B": [[0.48, 6.05, 10.12], [4.38, 5.82, 0.24], [0.66, 8.5, 1.54], [7.17, 0.36, 3.5], [7.57, 5.12, 0.88], [9.99, 3.35, 3.54], [4.55, 4.91, 3.3], [2.26, 3.02, 1.63], [4.01, 4.53, 5.11], [6.89, 7.06, 3.6], [0.11, 4.95, 7.05], [5.39, 8.03, 4.1], [8.09, 5.82, 8.51], [7.59, 5.87, 4.67], [8.56, 10.5, 2.64], [1.68, 10.66, 4.77]], "Fe": [[1.91, 9.47, 2.77], [4.62, 7.87, 6.11], [2.98, 3.49, 3.64], [5.36, 3.22, 4.1], [5.8, 8.93, 7.83], [6.72, 1.5, 5.21], [9.75, 8.93, 2.62], [5.55, 5.93, 4.84], [6.8, 5.02, 2.85], [9.97, 1.6, 8.26], [0.71, 4.37, 0.71], [0.91, 4.55, 3.23], [3.91, 5.68, 6.87], [8.07, 7.93, 8.14], [0.44, 8.86, 4.66], [7.86, 3.71, 4.57], [8.7, 5.94, 6.41], [3.59, 7.68, 0.67], [9.37, 5.33, 3.74], [5.16, 6.66, 2.26], [2.71, 1.1, 3.43], [5.11, 0.71, 3.39], [1.7, 6.24, 7.55], [9.72, 8.44, 6.44], [8.79, 1.87, 6.3], [7.59, 1.93, 8.54], [4.37, 2.14, 1.6], [0.81, 2.8, 7.04], [5.65, 4.31, 0.88], [1.93, 4.43, 5.72], [1.63, 7.71, 9.45], [0.06, 0.22, 3.37], [4.92, 4.94, 9.18], [6.15, 6.5, 7.67], [10.7, 10.55, 0.96], [9.12, 4.0, 7.97], [8.37, 6.8, 1.95], [6.65, 0.09, 1.35], [5.96, 9.95, 5.2], [9.47, 2.97, 10.28], [2.56, 5.59, 9.87], [4.0, 7.36, 8.84], [8.95, 7.58, 4.33], [6.85, 2.41, 2.55], [9.23, 5.45, 10.38], [0.11, 6.92, 2.9], [8.9, 0.68, 10.16], [7.22, 4.28, 9.67], [8.88, 1.41, 1.55], [10.09, 3.88, 5.52], [7.11, 7.91, 5.74], [8.97, 3.9, 1.79], [3.16, 5.0, 1.72], [8.99, 1.63, 3.91], [0.35, 2.29, 2.04], [8.41, 9.37, 0.67], [2.23, 0.79, 1.31], [0.23, 6.38, 5.46], [3.61, 9.66, 4.54], [1.56, 6.66, 1.11], [3.43, 3.52, 10.64], [5.07, 2.47, 9.19], [3.01, 3.78, 8.13], [10.12, 7.6, 0.3], [5.87, 0.63, 7.43], [1.92, 9.37, 0.25], [8.01, 10.29, 7.1], [8.63, 10.04, 4.77], [4.47, 9.3, 2.35], [10.13, 6.53, 8.31], [10.66, 0.24, 6.05], [6.87, 2.16, 0.1], [7.05, 10.26, 9.42], [6.98, 9.0, 2.97], [0.84, 2.19, 4.63], [0.56, 4.28, 9.0]], "Y": [[6.53, 7.36, 10.51], [4.41, 10.42, 10.18], [6.25, 3.83, 6.86], [2.27, 9.14, 7.02], [1.52, 1.63, 9.67], [2.8, 6.82, 4.07], [10.31, 9.53, 8.94], [3.53, 1.69, 6.04]]}}, "density": {"method": "The volume that VASP's r²SCAN gave after the learned potential's quench.", "known_error": "Against 31 measured amorphous metals it was 3% high on average, and its root-mean-square error in a change was 9%.", "g_per_cm3": 6.86}}